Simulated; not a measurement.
{"formula": "Ca2SiS4", "space_group": "Pnma", "property": "shifts of the vibrations at Γ with pressure", "method": {"name": "harmonic modes at Γ, from force constants by perturbation theory in r²SCAN, in cells with 2% less and more volume, with the shape and atoms relaxed", "program": "The DFT code, with our own scripts for the modes and their slopes", "known_error": "In our tests on 14 insulators without moments, half of 62 measured slopes, all under 10 cm⁻¹ per GPa, were met within 0.4, and nine in ten within 1.1."}, "notes": ["A Grüneisen parameter is −d ln ν/d ln V, and a slope is that times the frequency over the bulk modulus, both at zero pressure and 0 K.", "Under 50 cm⁻¹ neither a Grüneisen parameter nor a slope counts as a value, since a small error in the forces can change them much.", "In our tests, two codes' Grüneisen parameters differed by up to 0.15 for lines above 170 cm⁻¹, and mostly by up to 0.4 for those from 90 to 150, and none under 90 was compared. For a line near 90 cm⁻¹ that pressure softens fast, they were −5.9 and −4.4.", "Polar modes are taken at their transverse frequencies.", "The remaining notes are on the crystal's structure and ground state.", "The gap in r²SCAN is typically 20 to 30% too narrow, by our tests."], "caution": "The crystal's structure or ground state is in some doubt; see the notes after the results.", "structure": {"cell": {"a": 13.585, "b": 8.19, "c": 6.218}, "sites": [["Ca", "4a", 0, 0, 0], ["Ca", "4c", 0.227, 0.25, 0.4828], ["Si", "4c", 0.4067, 0.25, 0.9055], ["S", "4c", 0.0532, 0.25, 0.7223], ["S", "4c", 0.4074, 0.25, 0.2455], ["S", "8d", 0.167, 0.5438, 0.2688]], "relaxed_in": "r²SCAN", "starting_structure": "a calculated one from the Materials Project"}, "values": {"highest_mode_slope_cm-1_per_GPa": 7.3, "highest_mode_gruneisen_parameter": 0.61, "least_gruneisen_parameter_of_modes_from_50_cm-1": -1.4, "modes": [{"frequency_cm-1": 48, "symmetry": "Au", "allowed_in": "neither Raman nor infrared", "gruneisen_parameter": null, "slope_cm-1_per_GPa": null, "kinetic_energy_and_motion": "S 51%, Ca 43%"}, {"frequency_cm-1": 69, "symmetry": "Au", "allowed_in": "neither Raman nor infrared", "gruneisen_parameter": -0.6, "slope_cm-1_per_GPa": -0.9, "kinetic_energy_and_motion": "S 59%, Ca 35%"}, {"frequency_cm-1": 71, "symmetry": "B3u", "allowed_in": "infrared", "gruneisen_parameter": 1.2, "slope_cm-1_per_GPa": 1.8, "kinetic_energy_and_motion": "S 54%, Ca 32%; shifts SiS₄ groups"}, {"frequency_cm-1": 72, "symmetry": "B3g", "allowed_in": "Raman", "gruneisen_parameter": 0.0, "slope_cm-1_per_GPa": 0.1, "kinetic_energy_and_motion": "Ca 50%, S 43%"}, {"frequency_cm-1": 74, "symmetry": "B2u", "allowed_in": "infrared", "gruneisen_parameter": -1.4, "slope_cm-1_per_GPa": -2.4, "kinetic_energy_and_motion": "S 50%, Ca 50%"}, {"frequency_cm-1": 86, "symmetry": "Ag", "allowed_in": "Raman", "gruneisen_parameter": 0.6, "slope_cm-1_per_GPa": 1.1, "kinetic_energy_and_motion": "S 49%, Ca 43%"}, {"frequency_cm-1": 94, "symmetry": "B1u", "allowed_in": "infrared", "gruneisen_parameter": 0.9, "slope_cm-1_per_GPa": 1.9, "kinetic_energy_and_motion": "S 55%, Ca 36%; shifts SiS₄ groups"}, {"frequency_cm-1": 100, "symmetry": "B2u", "allowed_in": "infrared", "gruneisen_parameter": -0.2, "slope_cm-1_per_GPa": -0.5, "kinetic_energy_and_motion": "Ca 58%, S 42%"}, {"frequency_cm-1": 104, "symmetry": "Ag", "allowed_in": "Raman", "gruneisen_parameter": 0.4, "slope_cm-1_per_GPa": 1.0, "kinetic_energy_and_motion": "S 56%, Ca 25%, Si 19%; shifts SiS₄ groups"}, {"frequency_cm-1": 107, "symmetry": "B1u", "allowed_in": "infrared", "gruneisen_parameter": -0.7, "slope_cm-1_per_GPa": -1.7, "kinetic_energy_and_motion": "Ca 51%, S 49%"}, {"frequency_cm-1": 109, "symmetry": "B2g", "allowed_in": "Raman", "gruneisen_parameter": 0.7, "slope_cm-1_per_GPa": 1.8, "kinetic_energy_and_motion": "S 56%, Ca 24%, Si 21%; shifts SiS₄ groups"}, {"frequency_cm-1": 112, "symmetry": "Au", "allowed_in": "neither Raman nor infrared", "gruneisen_parameter": 0.3, "slope_cm-1_per_GPa": 0.7, "kinetic_energy_and_motion": "Ca 67%, S 30%"}, {"frequency_cm-1": 118, "symmetry": "B2g", "allowed_in": "Raman", "gruneisen_parameter": 0.5, "slope_cm-1_per_GPa": 1.4, "kinetic_energy_and_motion": "S 59%, Ca 32%"}, {"frequency_cm-1": 119, "symmetry": "B2u", "allowed_in": "infrared", "gruneisen_parameter": 0.5, "slope_cm-1_per_GPa": 1.4, "kinetic_energy_and_motion": "Ca 65%, S 32%"}, {"frequency_cm-1": 131, "symmetry": "B1g", "allowed_in": "Raman", "gruneisen_parameter": 0.5, "slope_cm-1_per_GPa": 1.4, "kinetic_energy_and_motion": "S 63%, Si 29%; shifts SiS₄ groups"}, {"frequency_cm-1": 135, "symmetry": "B3u", "allowed_in": "infrared", "gruneisen_parameter": 0.0, "slope_cm-1_per_GPa": 0.0, "kinetic_energy_and_motion": "S 50%, Ca 45%"}, {"frequency_cm-1": 137, "symmetry": "B1u", "allowed_in": "infrared", "gruneisen_parameter": 0.8, "slope_cm-1_per_GPa": 2.3, "kinetic_energy_and_motion": "Ca 76%, S 21%"}, {"frequency_cm-1": 139, "symmetry": "B3u", "allowed_in": "infrared", "gruneisen_parameter": 1.0, "slope_cm-1_per_GPa": 2.9, "kinetic_energy_and_motion": "Ca 67%, S 26%"}, {"frequency_cm-1": 146, "symmetry": "B3g", "allowed_in": "Raman", "gruneisen_parameter": 1.1, "slope_cm-1_per_GPa": 3.4, "kinetic_energy_and_motion": "S 78%, Si 16%"}, {"frequency_cm-1": 147, "symmetry": "B1g", "allowed_in": "Raman", "gruneisen_parameter": 1.6, "slope_cm-1_per_GPa": 5.0, "kinetic_energy_and_motion": "S 69%, Ca 30%; turns SiS₄ groups"}, {"frequency_cm-1": 153, "symmetry": "Au", "allowed_in": "neither Raman nor infrared", "gruneisen_parameter": 0.9, "slope_cm-1_per_GPa": 3.0, "kinetic_energy_and_motion": "Ca 70%, S 19%"}, {"frequency_cm-1": 156, "symmetry": "B2g", "allowed_in": "Raman", "gruneisen_parameter": 1.1, "slope_cm-1_per_GPa": 3.7, "kinetic_energy_and_motion": "S 80%"}, {"frequency_cm-1": 158, "symmetry": "Ag", "allowed_in": "Raman", "gruneisen_parameter": 0.9, "slope_cm-1_per_GPa": 3.0, "kinetic_energy_and_motion": "S 68%, Ca 25%"}, {"frequency_cm-1": 162, "symmetry": "B3g", "allowed_in": "Raman", "gruneisen_parameter": 1.1, "slope_cm-1_per_GPa": 4.1, "kinetic_energy_and_motion": "S 96%; turns SiS₄ groups"}, {"frequency_cm-1": 164, "symmetry": "B1u", "allowed_in": "infrared", "gruneisen_parameter": 0.5, "slope_cm-1_per_GPa": 1.9, "kinetic_energy_and_motion": "Ca 48%, S 31%, Si 21%"}, {"frequency_cm-1": 173, "symmetry": "B1g", "allowed_in": "Raman", "gruneisen_parameter": 1.19, "slope_cm-1_per_GPa": 4.6, "kinetic_energy_and_motion": "S 97%; turns SiS₄ groups"}, {"frequency_cm-1": 180, "symmetry": "Ag", "allowed_in": "Raman", "gruneisen_parameter": 1.52, "slope_cm-1_per_GPa": 6.0, "kinetic_energy_and_motion": "S 85%; turns SiS₄ groups"}, {"frequency_cm-1": 183, "symmetry": "Au", "allowed_in": "neither Raman nor infrared", "gruneisen_parameter": 1.91, "slope_cm-1_per_GPa": 7.7, "kinetic_energy_and_motion": "S 87%; turns SiS₄ groups"}, {"frequency_cm-1": 186, "symmetry": "B3u", "allowed_in": "infrared", "gruneisen_parameter": 1.17, "slope_cm-1_per_GPa": 4.8, "kinetic_energy_and_motion": "Ca 63%, S 33%"}, {"frequency_cm-1": 187, "symmetry": "Ag", "allowed_in": "Raman", "gruneisen_parameter": 1.16, "slope_cm-1_per_GPa": 4.8, "kinetic_energy_and_motion": "Ca 61%, S 27%"}, {"frequency_cm-1": 187, "symmetry": "B1g", "allowed_in": "Raman", "gruneisen_parameter": 2.23, "slope_cm-1_per_GPa": 9.2, "kinetic_energy_and_motion": "Ca 50%, S 49%"}, {"frequency_cm-1": 191, "symmetry": "B3g", "allowed_in": "Raman", "gruneisen_parameter": 1.11, "slope_cm-1_per_GPa": 4.7, "kinetic_energy_and_motion": "S 82%; bends SiS₄ groups"}, {"frequency_cm-1": 197, "symmetry": "B2u", "allowed_in": "infrared", "gruneisen_parameter": 1.2, "slope_cm-1_per_GPa": 5.2, "kinetic_energy_and_motion": "S 58%, Ca 35%"}, {"frequency_cm-1": 205, "symmetry": "B1u", "allowed_in": "infrared", "gruneisen_parameter": 1.7, "slope_cm-1_per_GPa": 7.7, "kinetic_energy_and_motion": "Ca 64%, S 35%"}, {"frequency_cm-1": 205, "symmetry": "B3u", "allowed_in": "infrared", "gruneisen_parameter": 1.53, "slope_cm-1_per_GPa": 7.0, "kinetic_energy_and_motion": "S 51%, Ca 47%"}, {"frequency_cm-1": 206, "symmetry": "B2g", "allowed_in": "Raman", "gruneisen_parameter": 1.66, "slope_cm-1_per_GPa": 7.6, "kinetic_energy_and_motion": "S 62%, Ca 36%"}, {"frequency_cm-1": 210, "symmetry": "B2u", "allowed_in": "infrared", "gruneisen_parameter": 1.82, "slope_cm-1_per_GPa": 8.5, "kinetic_energy_and_motion": "Ca 61%, S 38%"}, {"frequency_cm-1": 212, "symmetry": "Au", "allowed_in": "neither Raman nor infrared", "gruneisen_parameter": 1.9, "slope_cm-1_per_GPa": 8.9, "kinetic_energy_and_motion": "Ca 58%, S 42%"}, {"frequency_cm-1": 214, "symmetry": "B2g", "allowed_in": "Raman", "gruneisen_parameter": 0.92, "slope_cm-1_per_GPa": 4.4, "kinetic_energy_and_motion": "Ca 66%, S 24%"}, {"frequency_cm-1": 215, "symmetry": "B3u", "allowed_in": "infrared", "gruneisen_parameter": 1.62, "slope_cm-1_per_GPa": 7.7, "kinetic_energy_and_motion": "Ca 79%, S 20%"}, {"frequency_cm-1": 215, "symmetry": "B1u", "allowed_in": "infrared", "gruneisen_parameter": 1.47, "slope_cm-1_per_GPa": 7.0, "kinetic_energy_and_motion": "S 60%, Ca 36%"}, {"frequency_cm-1": 216, "symmetry": "B1g", "allowed_in": "Raman", "gruneisen_parameter": 1.11, "slope_cm-1_per_GPa": 5.3, "kinetic_energy_and_motion": "S 99%; bends SiS₄ groups"}, {"frequency_cm-1": 219, "symmetry": "Au", "allowed_in": "neither Raman nor infrared", "gruneisen_parameter": 1.86, "slope_cm-1_per_GPa": 9.0, "kinetic_energy_and_motion": "S 56%, Ca 39%"}, {"frequency_cm-1": 221, "symmetry": "B2u", "allowed_in": "infrared", "gruneisen_parameter": 1.83, "slope_cm-1_per_GPa": 8.9, "kinetic_energy_and_motion": "S 55%, Ca 34%"}, {"frequency_cm-1": 231, "symmetry": "B2g", "allowed_in": "Raman", "gruneisen_parameter": 1.15, "slope_cm-1_per_GPa": 5.8, "kinetic_energy_and_motion": "S 96%; bends SiS₄ groups"}, {"frequency_cm-1": 237, "symmetry": "B3g", "allowed_in": "Raman", "gruneisen_parameter": 2.15, "slope_cm-1_per_GPa": 11.3, "kinetic_energy_and_motion": "S 72%, Ca 27%"}, {"frequency_cm-1": 242, "symmetry": "Ag", "allowed_in": "Raman", "gruneisen_parameter": 1.1, "slope_cm-1_per_GPa": 5.9, "kinetic_energy_and_motion": "S 85%; bends SiS₄ groups"}, {"frequency_cm-1": 242, "symmetry": "Au", "allowed_in": "neither Raman nor infrared", "gruneisen_parameter": 0.86, "slope_cm-1_per_GPa": 4.6, "kinetic_energy_and_motion": "S 61%, Ca 36%; bends SiS₄ groups"}, {"frequency_cm-1": 242, "symmetry": "B3u", "allowed_in": "infrared", "gruneisen_parameter": 1.42, "slope_cm-1_per_GPa": 7.6, "kinetic_energy_and_motion": "Ca 51%, S 47%"}, {"frequency_cm-1": 243, "symmetry": "B2u", "allowed_in": "infrared", "gruneisen_parameter": 1.36, "slope_cm-1_per_GPa": 7.3, "kinetic_energy_and_motion": "S 77%, Ca 22%; bends SiS₄ groups"}, {"frequency_cm-1": 254, "symmetry": "B1u", "allowed_in": "infrared", "gruneisen_parameter": 1.31, "slope_cm-1_per_GPa": 7.3, "kinetic_energy_and_motion": "Ca 66%, S 26%"}, {"frequency_cm-1": 262, "symmetry": "B3u", "allowed_in": "infrared", "gruneisen_parameter": 0.59, "slope_cm-1_per_GPa": 3.4, "kinetic_energy_and_motion": "S 74%, Ca 20%; bends SiS₄ groups"}, {"frequency_cm-1": 263, "symmetry": "B3g", "allowed_in": "Raman", "gruneisen_parameter": 0.41, "slope_cm-1_per_GPa": 2.4, "kinetic_energy_and_motion": "S 93%; bends SiS₄ groups"}, {"frequency_cm-1": 266, "symmetry": "B1u", "allowed_in": "infrared", "gruneisen_parameter": 0.85, "slope_cm-1_per_GPa": 5.0, "kinetic_energy_and_motion": "S 70%, Ca 29%"}, {"frequency_cm-1": 269, "symmetry": "Ag", "allowed_in": "Raman", "gruneisen_parameter": 1.11, "slope_cm-1_per_GPa": 6.6, "kinetic_energy_and_motion": "S 80%; bends SiS₄ groups"}, {"frequency_cm-1": 270, "symmetry": "B1g", "allowed_in": "Raman", "gruneisen_parameter": 0.64, "slope_cm-1_per_GPa": 3.8, "kinetic_energy_and_motion": "S 86%; bends SiS₄ groups"}, {"frequency_cm-1": 271, "symmetry": "B2u", "allowed_in": "infrared", "gruneisen_parameter": 1.31, "slope_cm-1_per_GPa": 7.8, "kinetic_energy_and_motion": "S 56%, Ca 41%"}, {"frequency_cm-1": 272, "symmetry": "Au", "allowed_in": "neither Raman nor infrared", "gruneisen_parameter": 1.27, "slope_cm-1_per_GPa": 7.7, "kinetic_energy_and_motion": "S 59%, Ca 38%"}, {"frequency_cm-1": 276, "symmetry": "B1u", "allowed_in": "infrared", "gruneisen_parameter": 1.23, "slope_cm-1_per_GPa": 7.5, "kinetic_energy_and_motion": "S 62%, Ca 33%; bends SiS₄ groups"}, {"frequency_cm-1": 279, "symmetry": "B3u", "allowed_in": "infrared", "gruneisen_parameter": 1.0, "slope_cm-1_per_GPa": 6.2, "kinetic_energy_and_motion": "S 54%, Ca 38%"}, {"frequency_cm-1": 285, "symmetry": "B2g", "allowed_in": "Raman", "gruneisen_parameter": 0.8, "slope_cm-1_per_GPa": 5.0, "kinetic_energy_and_motion": "S 72%, Ca 24%; bends SiS₄ groups"}, {"frequency_cm-1": 303, "symmetry": "B2g", "allowed_in": "Raman", "gruneisen_parameter": 0.77, "slope_cm-1_per_GPa": 5.1, "kinetic_energy_and_motion": "S 82%; bends SiS₄ groups"}, {"frequency_cm-1": 305, "symmetry": "B1u", "allowed_in": "infrared", "gruneisen_parameter": 1.13, "slope_cm-1_per_GPa": 7.6, "kinetic_energy_and_motion": "S 69%, Ca 21%; bends SiS₄ groups"}, {"frequency_cm-1": 306, "symmetry": "Ag", "allowed_in": "Raman", "gruneisen_parameter": 0.96, "slope_cm-1_per_GPa": 6.5, "kinetic_energy_and_motion": "S 80%; bends SiS₄ groups"}, {"frequency_cm-1": 309, "symmetry": "B3u", "allowed_in": "infrared", "gruneisen_parameter": 1.25, "slope_cm-1_per_GPa": 8.5, "kinetic_energy_and_motion": "S 70%, Ca 20%; bends SiS₄ groups"}, {"frequency_cm-1": 398, "symmetry": "B3u", "allowed_in": "infrared", "gruneisen_parameter": 0.62, "slope_cm-1_per_GPa": 5.5, "kinetic_energy_and_motion": "S 98%; stretches Si–S symmetrically"}, {"frequency_cm-1": 398, "symmetry": "Ag", "allowed_in": "Raman", "gruneisen_parameter": 0.61, "slope_cm-1_per_GPa": 5.3, "kinetic_energy_and_motion": "S 100%; stretches Si–S symmetrically"}, {"frequency_cm-1": 399, "symmetry": "B1u", "allowed_in": "infrared", "gruneisen_parameter": 0.65, "slope_cm-1_per_GPa": 5.8, "kinetic_energy_and_motion": "S 97%; stretches Si–S symmetrically"}, {"frequency_cm-1": 401, "symmetry": "B2g", "allowed_in": "Raman", "gruneisen_parameter": 0.63, "slope_cm-1_per_GPa": 5.6, "kinetic_energy_and_motion": "S 98%; stretches Si–S symmetrically"}, {"frequency_cm-1": 488, "symmetry": "B2u", "allowed_in": "infrared", "gruneisen_parameter": 0.49, "slope_cm-1_per_GPa": 5.3, "kinetic_energy_and_motion": "Si 62%, S 37%; stretches Si–S antisymmetrically"}, {"frequency_cm-1": 491, "symmetry": "B3g", "allowed_in": "Raman", "gruneisen_parameter": 0.49, "slope_cm-1_per_GPa": 5.3, "kinetic_energy_and_motion": "Si 64%, S 36%; stretches Si–S antisymmetrically"}, {"frequency_cm-1": 493, "symmetry": "Ag", "allowed_in": "Raman", "gruneisen_parameter": 0.55, "slope_cm-1_per_GPa": 6.0, "kinetic_energy_and_motion": "Si 64%, S 36%; stretches Si–S antisymmetrically"}, {"frequency_cm-1": 496, "symmetry": "B2g", "allowed_in": "Raman", "gruneisen_parameter": 0.54, "slope_cm-1_per_GPa": 6.0, "kinetic_energy_and_motion": "Si 63%, S 36%; stretches Si–S antisymmetrically"}, {"frequency_cm-1": 505, "symmetry": "B3u", "allowed_in": "infrared", "gruneisen_parameter": 0.5, "slope_cm-1_per_GPa": 5.6, "kinetic_energy_and_motion": "Si 62%, S 36%; stretches Si–S antisymmetrically"}, {"frequency_cm-1": 506, "symmetry": "B1g", "allowed_in": "Raman", "gruneisen_parameter": 0.45, "slope_cm-1_per_GPa": 5.1, "kinetic_energy_and_motion": "Si 63%, S 36%; stretches Si–S antisymmetrically"}, {"frequency_cm-1": 507, "symmetry": "Au", "allowed_in": "neither Raman nor infrared", "gruneisen_parameter": 0.46, "slope_cm-1_per_GPa": 5.2, "kinetic_energy_and_motion": "Si 63%, S 35%; stretches Si–S antisymmetrically"}, {"frequency_cm-1": 530, "symmetry": "Ag", "allowed_in": "Raman", "gruneisen_parameter": 0.64, "slope_cm-1_per_GPa": 7.6, "kinetic_energy_and_motion": "Si 65%, S 35%; stretches Si–S antisymmetrically"}, {"frequency_cm-1": 531, "symmetry": "B1u", "allowed_in": "infrared", "gruneisen_parameter": 0.59, "slope_cm-1_per_GPa": 6.9, "kinetic_energy_and_motion": "Si 66%, S 34%; stretches Si–S antisymmetrically"}, {"frequency_cm-1": 537, "symmetry": "B2g", "allowed_in": "Raman", "gruneisen_parameter": 0.63, "slope_cm-1_per_GPa": 7.5, "kinetic_energy_and_motion": "Si 65%, S 35%; stretches Si–S antisymmetrically"}, {"frequency_cm-1": 538, "symmetry": "B1u", "allowed_in": "infrared", "gruneisen_parameter": 0.52, "slope_cm-1_per_GPa": 6.2, "kinetic_energy_and_motion": "Si 61%, S 38%; stretches Si–S antisymmetrically"}, {"frequency_cm-1": 539, "symmetry": "B3u", "allowed_in": "infrared", "gruneisen_parameter": 0.61, "slope_cm-1_per_GPa": 7.3, "kinetic_energy_and_motion": "Si 67%, S 32%; stretches Si–S antisymmetrically"}], "bulk_modulus_GPa": 45, "percent_change_of_axes_for_1_percent_of_volume": {"a": 0.51, "b": 0.29, "c": 0.21}}, "ground_state": {"method": "r²SCAN", "program": "dft", "energy_above_hull_meV_per_atom": 0, "magnetic_order": "none"}, "notes_on_the_results": {"notes": ["A separate calculation of its harmonic spectrum, by frozen waves, found no imaginary mode at its own wavevectors.", "The remaining notes are on the crystal's structure and ground state.", "Learned potentials relaxed some other structures of this formula and put them higher, and DFT didn't calculate them, so one may still be lower."]}, "run_times": {"this_property": ["r²SCAN relaxation in a fixed cell, 8 runs (28 atoms, 60 k-points): from 13 s (1 step) to 28 s (4 steps) on 16 vCPUs (AMD EPYC), summing to 2.9 min.", "r²SCAN DFPT Γ-point phonons with their ground state, 3 runs (28 atoms, 18 k-points): 54 to 76 s each on 16 vCPUs (AMD EPYC), summing to 3.2 min.", "Together these used 98 vCPU-minutes."]}}